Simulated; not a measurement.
{"formula": "RbZn4Sb3O12", "space_group": "R3", "property": "refractive index and optical absorption", "method": {"name": "r²SCAN by independent particles, moved to HSE06's gap, without excitons, local fields, phonons or spin–orbit coupling", "program": "dft", "known_error": "In our tests on 54 crystals with direct gaps over 1.2 eV, it missed the refractive index measured below the gap by 3% on average, while Abbe numbers were about a quarter too high, and absorption near the edge was often only half the measured."}, "notes": ["The onsets share the error of HSE06's gap. In our tests on 31 oxides and halides of Zn, Cd, Ga, In, Ge, Sn or Sb, HSE06's gap was nearly always narrower than the measured one, by 0.55 eV on average.", "The remaining notes are on the crystal's structure and ground state.", "The gap of an oxide of Zn, Cd, In or tetravalent Sn in r²SCAN is often half the real one."], "values": {"refractive_index_at_long_wavelengths": 1.88, "electronic_permittivity": 3.52, "refractive_index_at_589_nm": 1.91, "birefringence_at_long_wavelengths": 0.002, "birefringence_at_589_nm": 0.002, "abbe_number": 32, "onset_of_direct_absorption_at_1_per_μm_eV": 3.87, "onset_above_band_gap_eV": 0.22, "onset_of_direct_absorption_at_10_per_μm_eV": 4.85, "direct_absorption_at_589_nm_per_μm": 0, "efficiency_of_an_ideal_solar_cell_0.5_μm_thick_by_direct_absorption_percent": 0.1}, "structure": {"cell": {"a": 10.936, "c": 7.319}, "sites": [["Rb", "3a", 0, 0, -0.0033], ["Zn", "3a", 0, 0, 0.4811], ["Zn", "9b", 0.1163, 0.3645, 0.8875], ["Sb", "9b", 0.0171, 0.5723, 0.1332], ["O", "9b", 0.0164, 0.6084, 0.636], ["O", "9b", 0.0553, 0.1816, 0.3333], ["O", "9b", 0.1235, 0.3862, 0.6205], ["O", "9b", 0.1791, 0.6942, 0.3024]], "relaxed_in": "r²SCAN", "starting_structure": "a guess, made by putting other elements into another crystal's structure, and relaxing or resizing it with learned potentials"}, "ground_state": {"method": "r²SCAN", "program": "dft", "energy_above_hull_meV_per_atom": 0, "magnetic_order": "none"}, "notes_on_the_results": {"notes": ["Every transition is moved up by 1.21 eV, which makes the least direct gap 3.85 eV, as in HSE06. The band gap in HSE06 is 3.65 eV, and without phonons nothing is absorbed between the two.", "The transition across r²SCAN's least direct gap, at Γ, is allowed: its Kane energy 2|p|²/m is 2.78 eV, as a mean over polarisations (1.9 across c and 4.6 along c). That is summed over the 3 transitions within about 0.03 eV of the lowest. Another strong transition lies only 0.11 eV higher, and isn't counted.", "The polarisations' onsets lie close together: their spread, from where one reaches 1 per μm to where all do, is 0.03 eV.", "Up to 11 eV, the mean ε₂, smoothed by 0.1 eV, has a peak of 2.0 at 6.9 eV."]}, "run_times": {"this_property": ["HSE06 single point with band energies (20 atoms, 54 k-points, bands at 2 k-points): 80 s on 16 vCPUs (Intel Xeon).", "r²SCAN single point with independent-particle optics (20 atoms, 4×4×4 k-mesh, 144 bands, k·p interpolation between the k-points): 65 s on 4 vCPUs (Intel Xeon).", "r²SCAN single point with independent-particle optics (20 atoms, 4×4×4 k-mesh, 1 k-point for the optics, 31 empty bands): 34 s on 4 vCPUs (Intel Xeon).", "Together these used 28 vCPU-minutes."]}}